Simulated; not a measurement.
{"material": "amorphous Al₆₄B₂₃Si₁₃ oxide", "family": "silicate glasses and oxynitrides", "design": {"base": "Al", "second": "B", "second_percent": 23, "third": "Si", "third_percent": 13, "fourth": null, "fourth_percent": 0, "nitrogen": 0}, "nominal_atomic_percent": {"Al": 24.95, "B": 8.97, "O": 61.01, "Si": 5.07}, "method": "One cell of this glass, which learned potentials quenched from the melt and DFT then relaxed. One cell's values scatter about the glass's. Springs kept the hot anions from pairing. So fast a quench leaves more disorder than a real glass has, and the composition may really crystallise or unmix. VASP then calculated the cells in r²SCAN+rVV10 at one k-point, without spin. A cell counts as relaxed if no force is over 0.15 eV/Å. A learned potential proposes how the ions follow a strain or a field, and directions in which it slides are pinned. That can leave one cell's modulus a fifth too high. The moduli are Voigt's averages, an upper bound. Neighbours are counted within 1.32 times the cation's usual distance to its three nearest anions, and their means are over the cations. The mean bond length averages each kind of bond's median. The formation energy is from the elements' crystals and molecules, whose runs had their own cutoff and k-meshes, with no correction. The electrons' responses are plain r²SCAN's. The spectrum is of independent electrons on a finer mesh, with the empty bands raised by HSE06's shift. Tauc's line is fitted where α is 30,000 to 200,000 per cm, and no gap is given where it ends well below the cells' lowest transitions. The index is at 633 nm, from ε∞ in a finite field, with that spectrum's dispersion.", "check_against_measurements": {"summary": "Against measurements on dense films and bulk glasses of oxides and oxynitrides, this method's mean error, and its root-mean-square error in a change, were: density 1% low and 5% (45 cases); Young's modulus 18% low and 21% (29 cases); index 1% high and 3% (34 cases); dielectric constant κ 3% low and 37% (76 cases); Tauc gap 13% low and 23% (31 cases, and 1 with no value). Over amorphous materials of all sorts, they were 1% high and 2% for 50 bond lengths, and 1% high and 13% for 53 coordination numbers. No formation energy or thermal conductivity was compared.", "properties": {"density": {"bar": "met", "least_change_taken_as_resolved": "12%"}, "Young's modulus": {"bar": "missed, with an error in a change of 21% (23% among films), against a bar of 11% and 64% for predicting no change", "least_change_taken_as_resolved": "26%"}, "refractive index": {"bar": "missed, with an error in a change of 4.1% among films, against a bar of 3.5% and 19% for predicting no change", "least_change_taken_as_resolved": "7%"}, "dielectric constant κ": {"bar": "missed, with an error in a change of 37% (45% among films), against a bar of 15% and 90% for predicting no change", "least_change_taken_as_resolved": "57%"}, "Tauc gap": {"bar": "missed, with an error in a change of 23%, against a bar of 9% and 39% for predicting no change", "least_change_taken_as_resolved": "26%"}, "mean bond length": {"bar": "missed, with an error in a change of 2.7% among films, against a bar of 2% and 22% for predicting no change", "least_change_taken_as_resolved": "4%"}, "mean coordination number": {"bar": "missed, with an error in a change of 13% (15% among films), against a bar of 10% and 69% for predicting no change", "least_change_taken_as_resolved": "17%"}}}, "atoms_in_the_cell": {"Al": 25, "B": 9, "O": 61, "Si": 5}, "density_g_per_cm3": 2.713, "youngs_modulus_gpa": 102.864, "mean_coordination": 4.077, "mean_bond_length_angstrom": 1.704, "formation_energy_ev_per_atom": -2.996, "static_dielectric_constant": 6.661, "refractive_index": 1.597, "tauc_gap_ev": 6.001, "bulk_modulus_gpa": 78.208, "shear_modulus_gpa": 40.156, "electronic_dielectric_constant": 2.518, "hse06_gap_between_levels_at_gamma_ev": 5.758, "failures": [], "structure_from_the_learned_potential": {"cubic_cell_side_angstrom": 10.503, "positions_angstrom": {"Al": [[0.621, 4.346, 2.271], [0.147, 9.466, 4.637], [8.486, 7.762, 0.214], [7.022, 3.006, 8.68], [9.804, 0.33, 7.727], [5.528, 1.846, 0.107], [8.807, 8.331, 6.144], [2.081, 0.395, 9.282], [7.146, 9.482, 8.472], [2.212, 5.278, 10.359], [0.924, 1.184, 1.326], [2.752, 0.976, 6.06], [0.416, 1.97, 4.103], [6.08, 4.55, 6.618], [7.637, 8.322, 3.255], [5.293, 7.994, 7.017], [8.355, 4.107, 4.508], [4.726, 0.74, 7.782], [0.32, 3.131, 6.408], [0.149, 2.657, 9.518], [8.744, 5.692, 1.889], [10.409, 6.444, 4.147], [1.607, 7.322, 2.292], [6.049, 2.076, 5.442], [8.48, 2.586, 1.132]], "B": [[2.397, 5.554, 4.128], [10.206, 5.915, 6.942], [2.873, 9.975, 2.631], [7.339, 1.663, 3.562], [10.488, 9.607, 10.121], [5.953, 5.372, 1.325], [6.635, 6.331, 5.25], [3.388, 9.291, 4.975], [3.98, 4.035, 4.674]], "O": [[9.703, 8.56, 9.843], [6.814, 7.218, 4.319], [7.108, 2.992, 4.054], [9.413, 4.037, 1.632], [9.039, 5.487, 3.699], [9.948, 6.824, 5.922], [3.64, 5.003, 9.467], [2.277, 4.341, 1.386], [2.253, 6.998, 0.359], [6.004, 5.881, 0.048], [4.328, 2.623, 1.033], [6.037, 4.636, 8.377], [8.814, 6.017, 10.482], [5.017, 3.658, 5.474], [1.088, 5.023, 4.072], [4.889, 7.111, 8.484], [9.71, 3.015, 5.017], [7.09, 2.705, 0.004], [1.569, 2.185, 5.523], [0.01, 2.039, 7.776], [5.489, 0.167, 0.355], [0.796, 2.6, 2.551], [0.59, 4.552, 9.734], [4.55, 1.212, 6.051], [0.034, 0.383, 3.736], [4.174, 8.621, 5.809], [1.67, 1.844, 10.185], [2.906, 9.479, 9.782], [7.086, 8.726, 10.157], [4.718, 8.177, 0.687], [6.573, 9.227, 2.269], [5.618, 6.331, 6.179], [2.426, 0.639, 2.242], [8.496, 7.51, 1.933], [2.799, 6.459, 3.259], [0.454, 10.267, 8.945], [9.634, 6.229, 8.135], [10.019, 9.655, 6.41], [2.176, 9.925, 5.425], [8.879, 8.74, 4.437], [6.799, 0.795, 4.45], [3.69, 9.606, 3.671], [7.055, 5.177, 2.033], [3.215, 5.053, 5.112], [8.184, 0.344, 8.296], [7.43, 5.185, 5.592], [3.693, 3.363, 3.509], [9.835, 1.845, 0.324], [4.713, 5.096, 1.846], [5.489, 9.689, 7.913], [2.924, 0.847, 7.832], [5.459, 1.934, 8.823], [2.507, 8.818, 1.842], [7.959, 1.512, 2.395], [0.746, 7.974, 3.802], [0.419, 4.792, 6.795], [7.403, 8.255, 7.17], [0.412, 10.028, 0.804], [8.857, 3.738, 8.946], [6.932, 2.868, 6.847], [0.288, 6.14, 1.991]], "Si": [[5.073, 5.718, 9.234], [5.948, 9.236, 0.824], [3.784, 3.797, 1.93], [3.168, 8.379, 0.369], [9.545, 5.15, 9.346]]}}, "structure_relaxed_by_dft": {"cubic_cell_side_angstrom": 10.494, "positions_angstrom": {"Al": [[0.619, 4.345, 2.27], [0.16, 9.462, 4.63], [8.476, 7.754, 0.217], [7.019, 3.009, 8.674], [9.801, 0.331, 7.719], [5.52, 1.846, 0.104], [8.807, 8.334, 6.14], [2.087, 0.387, 9.269], [7.138, 9.471, 8.466], [2.206, 5.262, 10.346], [0.929, 1.192, 1.324], [2.748, 0.983, 6.049], [0.413, 1.973, 4.096], [6.079, 4.545, 6.616], [7.635, 8.324, 3.258], [5.276, 7.991, 7.015], [8.34, 4.105, 4.486], [4.72, 0.745, 7.768], [0.313, 3.135, 6.399], [0.162, 2.647, 9.508], [8.741, 5.689, 1.891], [10.394, 6.451, 4.154], [1.597, 7.323, 2.282], [6.05, 2.075, 5.437], [8.474, 2.578, 1.129]], "B": [[2.392, 5.563, 4.126], [10.194, 5.913, 6.941], [2.881, 9.97, 2.62], [7.339, 1.632, 3.56], [10.484, 9.594, 10.12], [5.946, 5.369, 1.342], [6.626, 6.332, 5.247], [3.387, 9.279, 4.964], [3.969, 4.042, 4.687]], "O": [[9.709, 8.535, 9.849], [6.807, 7.227, 4.321], [7.098, 2.971, 4.049], [9.399, 4.026, 1.645], [9.032, 5.492, 3.698], [9.94, 6.829, 5.924], [3.633, 4.988, 9.447], [2.271, 4.335, 1.384], [2.261, 6.979, 0.355], [5.994, 5.87, 0.056], [4.335, 2.63, 1.038], [6.038, 4.632, 8.375], [8.802, 6.008, 10.484], [5.011, 3.657, 5.479], [1.081, 5.024, 4.065], [4.885, 7.108, 8.485], [9.697, 3.018, 5.003], [7.085, 2.7, 0.007], [1.563, 2.191, 5.514], [0.014, 2.038, 7.768], [5.471, 0.168, 0.351], [0.803, 2.599, 2.544], [0.584, 4.539, 9.727], [4.548, 1.208, 6.035], [0.029, 0.387, 3.728], [4.155, 8.61, 5.815], [1.681, 1.837, 10.173], [2.908, 9.46, 9.766], [7.079, 8.721, 10.146], [4.721, 8.165, 0.698], [6.578, 9.235, 2.267], [5.613, 6.329, 6.185], [2.441, 0.647, 2.228], [8.48, 7.504, 1.934], [2.795, 6.455, 3.242], [0.457, 10.257, 8.936], [9.617, 6.221, 8.135], [10.019, 9.657, 6.401], [2.166, 9.928, 5.399], [8.886, 8.728, 4.432], [6.808, 0.769, 4.466], [3.698, 9.594, 3.658], [7.051, 5.172, 2.048], [3.208, 5.067, 5.122], [8.184, 0.337, 8.296], [7.42, 5.172, 5.579], [3.681, 3.373, 3.516], [9.834, 1.848, 0.324], [4.7, 5.1, 1.856], [5.484, 9.683, 7.901], [2.921, 0.841, 7.816], [5.452, 1.934, 8.814], [2.501, 8.812, 1.83], [7.956, 1.494, 2.385], [0.752, 7.97, 3.797], [0.421, 4.792, 6.789], [7.403, 8.249, 7.165], [0.411, 10.03, 0.811], [8.832, 3.734, 8.933], [6.927, 2.864, 6.845], [0.282, 6.135, 1.973]], "Si": [[5.068, 5.71, 9.228], [5.944, 9.233, 0.825], [3.775, 3.797, 1.935], [3.171, 8.362, 0.366], [9.527, 5.138, 9.343]]}}, "run_times": ["melt and quench on the learned potential PET-MAD-S 1.6 (with VASP's single points, to correct its pressure), 6 runs (100 atoms): 5,108 to 8,740 s each on 4 vCPUs (AMD EPYC).", "r²SCAN+rVV10 relaxation in VASP, 6 runs (100 atoms): 196 to 379 s each on 16 vCPUs (AMD EPYC, Intel Xeon).", "r²SCAN response to a field in VASP, 4 runs (100 atoms): 389 to 1,151 s each on 16 vCPUs (AMD EPYC, Intel Xeon).", "r²SCAN response to a field in VASP (again, by damped steps, as the Born charges had missed their sum rule) (100 atoms): 684 s on 16 vCPUs (Intel Xeon).", "r²SCAN+rVV10 force constants in VASP, 4 runs (100 atoms): 245 to 569 s each on 16 vCPUs (AMD EPYC, Intel Xeon).", "r²SCAN+rVV10 elastic constants in VASP, 6 runs (100 atoms): 462 to 749 s each on 16 vCPUs (AMD EPYC, Intel Xeon).", "HSE06 levels in VASP, 4 runs (100 atoms): 75 to 111 s each on 16 vCPUs (Intel Xeon).", "r²SCAN optical spectrum in VASP, 4 runs (100 atoms): 291 to 443 s each on 16 vCPUs (Intel Xeon)."]}